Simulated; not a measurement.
{"formula": "EuY3(PO4)4", "space_group": "Cm", "property": "magnetic ordering temperature, exchange couplings and magnons", "method": {"name": "r²SCAN+U (U = 5.4 eV on Eu) linear response, with a classical Monte Carlo", "program": "The DFT code and UppASD 6.0.2", "known_error": "Our tests had too few crystals with such spins to give its error."}, "notes": ["These values belong to the calculated collinear order, which may well not be the real one, and another order would have others.", "The spins are turned slightly, with all the electrons free to relax, and the energy is mapped on E = −Σ J e·e over pairs of unit vectors, so a positive J favours parallel spins.", "The response is on a k-mesh of 40 points, with 492 empty bands and a smearing of 0.05 eV.", "The Curie–Weiss temperature is much rougher than an ordering temperature, and can have the wrong sign where couplings compete.", "With the same couplings, quantum spins S would have mean-field and Curie–Weiss temperatures (S + 1)/S times as large as these classical ones.", "The model leaves out the spins' dipolar energy, which matters where they order at a few kelvin.", "With a U the couplings and magnons may still be too strong. Classical spins order too low, which can hide that in the temperature.", "The remaining notes are on the crystal's structure and ground state.", "r²SCAN puts Eu's filled 4f levels too high, which narrows the gap of a compound of divalent Eu or closes it, and its volume can be 5% too small. It also binds trivalent Eu too weakly, by about 0.6 eV for each Eu atom beyond its usual error, in our test against measurement.", "Beside the open 4f shell of trivalent Ce, Eu or Yb, the gap in r²SCAN usually opens at the 4f levels, and was 4 to 8 times too narrow in our tests on five oxides.", "r²SCAN can choose the wrong magnetic order, or give one to a crystal that really has none."], "caution": "Some of these results are doubtful; see the notes after them.", "structure": {"cell": {"a": 9.204, "b": 6.937, "c": 9.204, "beta": 97.84}, "sites": [["Eu", "2a", 0, 0, -0.0009], ["Y", "2a", 0.1255, 0, 0.6238], ["Y", "2a", 0.5004, 0, 0.4996], ["Y", "2a", 0.6256, 0, 0.1256], ["P", "2a", 0.2522, 0, 0.2511], ["P", "2a", 0.3767, 0, 0.8728], ["P", "2a", 0.7485, 0, 0.748], ["P", "2a", 0.8743, 0, 0.3765], ["O", "2a", 0.2104, 0, 0.8792], ["O", "2a", 0.2441, 0, 0.4174], ["O", "2a", 0.3842, 0, 0.7066], ["O", "2a", 0.4187, 0, 0.2434], ["O", "2a", 0.708, 0, 0.384], ["O", "2a", 0.7399, 0, 0.9142], ["O", "2a", 0.8809, 0, 0.2101], ["O", "2a", 0.9146, 0, 0.7391], ["O", "4b", 0.1694, 0.3256, 0.6689], ["O", "4b", 0.1739, 0.1751, 0.1727], ["O", "4b", 0.4559, 0.1726, 0.9536], ["O", "4b", 0.4545, 0.3261, 0.4552]], "relaxed_in": "r²SCAN", "starting_structure": "a guess, made by putting other elements into another crystal's structure, and relaxing or resizing it with learned potentials"}, "values": {"neel_temperature_K": null}, "ground_state": {"method": "r²SCAN", "program": "dft", "energy_above_hull_meV_per_atom": 3, "magnetic_order": "antiferromagnetic"}, "notes_on_the_results": {"notes": ["None of the figures below is given as a value, since its Eu has the moment of the trivalent ion, whose real orbital moment cancels its spin, so that the real crystal may lack the model's spins on Eu.", "In this calculation it is an insulator. Its spins are Eu 6.00 μB, with what they induce around them.", "The chief couplings in meV, each with the first atom's number of such neighbours and how their spins lie: Eu–Eu +0.01 (4 at 5.76 Å, half opposed), −0.02 (2 at 6.94 Å, opposed).", "All of one atom's couplings add up to: Eu +0.05 meV. In such a sum each counts as positive where it favours this order. The model fades them out between 7 and 14 Å, and each sum is of the faded ones, though the chief couplings are given whole. Pairs that the crystal's symmetry relates have different couplings in this order, which no Heisenberg model on a rigid lattice would give. The couplings are therefore averaged for all but the magnons, and then add up to: Eu +0.05 meV. In the model, parallel spins lie 0.04 meV per spin above this order, with the structure held.", "Cooled in UppASD, the model ends in a spiral or canted state, under 0.01 meV per spin below this order. That gain is 2.4% of the cooled state's energy. In that state the Eu–Eu pairs at 5.76 Å that are opposed in this order have a mean cosine of +0.02, and the Eu–Eu pairs at 5.76 Å that are parallel in this order have a mean cosine of +0.17.", "In a classical Monte Carlo (UppASD) the cooled state orders at 0.02 K, against 0.19 K in mean field. That state isn't the collinear order that was calculated. Couplings from small turns may not hold so far from the calculated order, so they suggest only that turning some spins would lower it. In one direction its order has next to no stiffness, since its layers or chains are hardly coupled or since couplings cancel, and a lone layer or chain of such spins never quite orders. So the Monte Carlo's figure is only an estimate: the temperature at which the order spreads across the finite sample that was simulated, or across one of its layers. Whether and where the real crystal orders would depend on its anisotropy and on quantum fluctuations, which are left out. The Curie–Weiss temperature is −0.10 K for these classical spins.", "In our tests this response put near neighbours' couplings up to about 4 meV too far in favour of the order that it started from. With couplings as weak as these, that can decide whether the order is stable, and raise its temperature and its magnons' energies and speeds.", "The remaining notes are on the crystal's structure and ground state.", "Its Eu has a moment of about 6 μB, which marks it as trivalent, or nearly so. The real trivalent ion has no moment in its ground state, since its orbital moment, which is left out here, cancels its spin. r²SCAN also puts its one empty majority-spin 4f level at or just above the Fermi level, which closes any real gap or makes it far too narrow.", "In its magnetic order, a distortion shifts atoms by up to 0.02 Å, which is averaged out in the structure that is given."]}, "run_times": {"this_property": ["r²SCAN+U single point (48 atoms, 32 k-points, spin-polarised, light settings): 84 s on 16 vCPUs (Intel Xeon).", "r²SCAN+U single point with exchange couplings (48 atoms, 40 k-points, spin-polarised): 32 min on 32 vCPUs (Intel Xeon).", "UppASD, classical Heisenberg Monte Carlo temperature scan with the model's ground state and spin waves (2 spins and 40 couplings per cell, supercells of some thousands of spins): 44 s on 16 vCPUs (Intel Xeon).", "Together these used 18 vCPU-hours."]}}